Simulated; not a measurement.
{"formula": "YAuS2", "space_group": "R-3m", "property": "point defect", "of": {"defect": "F on S's site"}, "method": {"name": "HSE06 supercell at one k-point, with the atoms held where r²SCAN+rVV10 left them after a search in PBEsol, and corrected for its size", "program": "VASP 6.6.1, with our DFT code for the band gap and the permittivities, and pydefect 0.10.1 for the correction"}, "notes": ["Charges from +1 to −1 were calculated, in a supercell of 48 atoms whose images lie 11.2 Å apart. There, at one mean-value k-point, away from Γ, VASP relaxed 15 defect structures with PBEsol, and then, with r²SCAN+rVV10, the best at each charge that the defect held. A relaxation stops, often at its first step in the second functional, once it is predicted to gain under 4 meV more in the first or 8 meV in the second, and that gain is counted. One that runs out of steps may have up to 50 meV left. The size correction (after Kumagai and Oba) uses a static permittivity of 9.0 to 10.0 by axis.", "Only the nearest neighbours are listed, so longer bonds may be left out.", "The remaining notes are on the crystal's structure and ground state.", "The gap in r²SCAN+rVV10 is typically 20 to 30% too narrow, by our tests.", "With spin–orbit coupling a gap in r²SCAN+rVV10 is usually too narrow, so it needn't be nearer the real one than the gap without."], "caution": "Some of these results are doubtful; see the notes after them.", "values": {"host_band_gap_eV": 2.76, "stable_charges": [1, 0, -1], "transition_levels": [{"charges": "+1/0", "above_valence_band_eV": 1.93, "below_conduction_band_eV": 0.83}, {"charges": "0/-1", "above_valence_band_eV": 1.94, "below_conduction_band_eV": 0.82}]}, "structure": {"cell": {"a": 4.06, "c": 22.081}, "sites": [["Y", "3a", 0, 0, 0], ["Au", "3b", 0, 0, 0.5], ["S", "6c", 0, 0, 0.3968]], "relaxed_in": "r²SCAN+rVV10", "starting_structure": "a calculated one from the Alexandria database"}, "ground_state": {"method": "r²SCAN+rVV10", "program": "our DFT code", "energy_above_hull_meV_per_atom": 78, "magnetic_order": "none"}, "notes_on_the_results": {"notes": ["VASP then ran HSE06 on four of the defect's structures and on the perfect cell, with the atoms held. Those are the states that were stable in r²SCAN or might become so, and the hybrid hasn't tested any other charge. The valence-band top is the perfect cell's highest level, moved by r²SCAN's step from its k-point to the true top, and the gap of 2.8 eV is HSE06's by our DFT code. These values leave out spin–orbit coupling, which narrows the ground state's gap by 0.18 eV.", "As the Fermi level rises through the gap, the defect's charge goes from +1 to 0, then −1. (+1/0) lies 1.93 eV above the valence-band top and 0.83 eV below the conduction-band bottom. (0/−1) lies 1.94 eV above the valence-band top and 0.82 eV below the conduction-band bottom.", "Counting from the valence-band top, the study from r²SCAN+rVV10's energies, in the same gap, has (+1/0) at 1.56 eV; (0/−1) unsettled at 1.98 eV. That study's energy at a charge of 0 isn't plain r²SCAN's, whose self-interaction tends to spread a carrier. The trapped electron's energy is taken from its orbital, as calculated in the same structure without that carrier. Not all of that study's levels are settled.", "At a charge of +1, it has 3 Y at 2.36 to 2.39 Å, where S had 1 Au at 2.28 Å and 3 Y at 2.73 Å (of which 1 Au is now 5.03 Å away), and lies 0.8 Å off the site, and one Au atom has moved 2.6 Å away from the defect's site. At a charge of 0, with one unpaired electron and 35% of the atoms' spin on one Au, it has 3 Y at 2.32 to 2.41 Å, where S had 1 Au at 2.28 Å and 3 Y at 2.73 Å (of which 1 Au is now 3.37 Å away), and lies 0.7 Å off the site, and one Au atom has moved 1.4 Å off its site. At a charge of −1, it has 3 Y at 2.37 to 2.41 Å, where S had 1 Au at 2.28 Å and 3 Y at 2.73 Å (of which 1 Au is now 4.01 Å away), and lies 0.6 Å off the site, and one Au atom has moved 1.6 Å away from the defect's site.", "With self-interaction taken out, the study in r²SCAN traps an electron 1.20 eV from the conduction-band bottom, at a charge of 0. Methods can differ by half an eV or more on such a carrier, even on one structure.", "The charge 0 is stable by only 0.01 eV, which is within this method's error, so it may not be stable at all. HSE06 often makes so wide a gap too narrow, by a few tenths of an eV or, in the widest, by over 2 eV, so levels may lie further from one edge or both than is given, and one just inside the true gap may be missed.", "The remaining notes are on the crystal's structure and ground state.", "Another structure of this formula, one built by analogy with a form of YCuS₂, in space group Pnma, lies 37 meV per atom below the crystal."], "on_the_method": {"known_error": "Twenty donors' levels were 0.13 eV from measured ones on average, but the eight deeper than 0.1 eV were 0.3 off and the worst 1.2."}}, "run_times": {"this_property": ["Our DFT code, r²SCAN single point, 2 runs (4 atoms): 4 s (100 k-points) and 7 s (400 k-points) on 4 vCPUs (AMD EPYC).", "Our DFT code, r²SCAN single point with band energies, 4 runs (4 atoms): from 5 s (100 k-points, bands at 18 k-points) to 7 s (196 k-points, bands at 4 k-points) on 4 vCPUs, summing to 24 s.", "Our DFT code, HSE06 single point with band energies (4 atoms, 100 k-points, bands at 4 k-points): 24 s on 16 vCPUs (Intel Xeon).", "Our DFT code, r²SCAN DFPT Γ-point phonons, permittivity and Born charges with their ground state (4 atoms, 196 k-points, further k-points of its own for the field's response): 47 s on 4 vCPUs (Intel Xeon).", "pydefect, finite-size charge corrections, 20 runs: 1 to 3 s each on 4 vCPUs, summing to 42 s.", "Its runs, timed or not, include those on the perfect crystal, and the semilocal search for the defect's structures."]}}